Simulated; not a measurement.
{"formula": "Sc4Ga2Al5", "space_group": "P2/m", "property": "optical response and colour of a metal", "method": {"name": "r²SCAN", "program": "dft", "known_error": "In our tests on 21 metals, its reflectance near 633 nm missed the measured one by 4 percentage points in the median, but by 19 to 28 in copper, TiN and AuAl₂, and in an earlier test by 38 in VN."}, "notes": ["The spectrum is that of independent particles, without local fields or spin–orbit coupling. The free electrons' damping isn't calculated, but taken as 0.1 eV. The transitions between bands are smeared by 0.1 eV, and their lifetimes, which would smooth peaks and dips, are left out.", "A reflectance is a flat surface's at normal incidence, and the colour is that of its mirror reflection in daylight. They and ε are means over polarisations. The film is free-standing and has that mean ε, and the sunlight is AM1.5G. The sphere is far smaller than the wavelength, and a value for a range is a mean over photon energy.", "The lowest plasmon is taken as the first energy at which ε₁ rises through zero with an ε₂ under 2, or under 5 if that zero is sharp. The strongest peak of energy loss can lie far higher. Over 8 eV ε₁ often grazes zero, so the plasmon can be many eV wide, and another zero could have counted. Its energy hasn't been tested against measurement."], "values": {"unscreened_plasma_energy_of_free_electrons_eV": 3.59, "least_unscreened_plasma_energy_over_polarisations_eV": 3.09, "polarisation_of_plasmon_and_onset": "in the direction in which the crystal conducts best", "lowest_plasmon_eV": 14.78, "interband_onset_eV": null, "reflectance_percent": {"450 nm": 54, "550 nm": 53, "633 nm": 52, "650 nm": 52}, "permittivity_at_633_nm": {"ε1": 2.7, "ε2": 20}, "interband_ε2": {"0.5 eV": 77, "0.75 eV": 37, "1 eV": 28, "1.25 eV": 22, "1.5 eV": 19, "2 eV": 20, "3 eV": 15, "5 eV": 11}, "colour_CIELAB": {"L*": 78, "a*": 0, "b*": -1, "C*": 1}, "sunlight_absorbed_by_an_opaque_piece_percent": 42, "daylight_through_a_10_nm_film_percent": 22, "width_of_hyperbolic_range_eV": 0.0, "absorption_of_a_small_sphere_in_water_um2_per_um3": {"400 to 700 nm": 14, "700 to 1350 nm": 6.4}, "mean_interband_ε2_from_800_to_2500_nm": 32}, "structure": {"cell": {"a": 7.094, "b": 3.143, "c": 9.179, "beta": 94.39}, "sites": [["Sc", "2m", 0.2235, 0, 0.5568], ["Sc", "2m", 0.3325, 0, 0.1149], ["Ga", "2n", 0.4387, 0.5, 0.365], ["Al", "1b", 0, 0.5, 0], ["Al", "2n", 0.0628, 0.5, 0.2967], ["Al", "2n", 0.3051, 0.5, 0.835]], "relaxed_in": "r²SCAN", "starting_structure": "a calculated one from the Alexandria database"}, "ground_state": {"method": "r²SCAN", "program": "dft", "energy_above_hull_meV_per_atom": 103, "magnetic_order": "none"}, "notes_on_the_results": {"notes": ["The free electrons' plasma energy is 3.59 eV (4.3 along b, 3.3 at 28° from c and 3.1 at 32° from a). The plasmon is given for light polarised in the direction in which the crystal conducts best. That polarisation's ε₁ first rises through zero at 1.61 eV, but with an ε₂ of 17 that is too damped to count as a plasmon. The lowest zero that is sharp, or has little loss, is the plasmon at 14.78 eV.", "For light polarised in the direction in which the crystal conducts best, the ε₂ of the transitions between bands is already over 1 at 0.3 eV, the lowest energy that is looked at, so no onset is given. A clear window, in which it stays under 1 just above the plasmon, is looked for only where the plasmon lies under 5 eV.", "At 633 nm, depending on the polarisation, the reflectance runs from 50 to 53%, a contrast of 3 points.", "The absorption of a small sphere of it in water has no strong, clear peak between 0.5 and 5 eV, but rises to 48 μm² per μm³ by 5 eV. The sphere's plasmon needs ε₁ near −3.5 and a small ε₂.", "From 2.15 eV to 2.64 eV, ε₁ is negative for one polarisation and positive for another, and that is the widest of several such stretches. But to count as hyperbolic it has to be larger in size than ε₂ in both, and no such range is 0.05 eV wide. Within that stretch it comes nearest at 2.48 eV, where ε is −2.2 + 19i nearly perpendicular to the bc plane and 2.2 + 19i along b."]}, "run_times": {"this_property": ["r²SCAN single point with independent-particle optics (11 atoms, 280 k-points, 140-point k-mesh for the optics, 125 bands, k·p interpolation between the k-points): 40 s on 16 vCPUs (AMD EPYC)."]}}